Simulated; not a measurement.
{"formula": "C23H16O", "space_group": "P-1", "property": "spin–orbit splittings at the band edges", "method": {"name": "r²SCAN with spin–orbit coupling", "program": "dft", "known_error": "In our tests on 11 semiconductors with no atom heavier than tellurium, r²SCAN's split-off energies were typically 5% under the measured ones (in Carrier and Wei, arXiv:cond-mat/0403409), while its gaps are usually too narrow, and its spin splittings have had only one test against measurement (Sakano et al., arXiv:1205.3005)."}, "notes": ["The bands, and so the gap, were made self-consistent with spin–orbit coupling, with no atom moved.", "The crystal has an inversion, which with time reversal keeps every level twofold, so no band's spins are split.", "Coordinates of k are in the reciprocal axes of the conventional cell.", "The remaining notes are on the crystal's structure and ground state.", "In a crystal of molecules, the gap in r²SCAN+rVV10 was typically 35 to 45% narrower than by G₀W₀ in our tests."], "values": {"r²SCAN_gap_without_the_coupling_eV": 2.53, "r²SCAN_gap_with_the_coupling_eV": 2.53, "valence_top_at": "zone-boundary point k = (0.5, 0.5, −0.5)", "conduction_bottom_at": "near k = (0.17, 0, −0.17)", "valence_spin_splitting_meV": 0, "valence_spin_splitting_coefficient_α_eV_Å": 0, "conduction_spin_splitting_meV": 0, "conduction_spin_splitting_coefficient_α_eV_Å": 0}, "structure": {"cell": {"a": 9.156, "b": 8.834, "c": 10.51, "alpha": 97.33, "beta": 116.58, "gamma": 88.07}, "sites": [["C", "2i", 0.0292, 0.1374, 0.1431], ["C", "2i", 0.0679, 0.8773, 0.6421], ["C", "2i", 0.0982, 0.1538, 0.3973], ["C", "2i", 0.0753, 0.6282, 0.3694], ["C", "2i", 0.1311, 0.8948, 0.8917], ["C", "2i", 0.1485, 0.1645, 0.2881], ["C", "2i", 0.1123, 0.745, 0.3106], ["C", "2i", 0.1809, 0.9013, 0.7836], ["C", "2i", 0.2173, 0.1708, 0.5421], ["C", "2i", 0.1987, 0.5653, 0.4829], ["C", "2i", 0.2196, 0.5431, 0.0435], ["C", "2i", 0.2551, 0.4333, 0.1359], ["C", "2i", 0.2607, 0.52, 0.9303], ["C", "2i", 0.2729, 0.7973, 0.3644], ["C", "2i", 0.3163, 0.1962, 0.3285], ["C", "2i", 0.331, 0.299, 0.1145], ["C", "2i", 0.3364, 0.3864, 0.9085], ["C", "2i", 0.3774, 0.201, 0.5779], ["C", "2i", 0.3711, 0.2759, 0.9996], ["C", "2i", 0.3718, 0.1813, 0.2125], ["C", "2i", 0.3591, 0.618, 0.5372], ["C", "2i", 0.4295, 0.2177, 0.4721], ["C", "2i", 0.3986, 0.7348, 0.4787], ["H", "2i", 0.0494, 0.4138, 0.6731], ["H", "2i", 0.0158, 0.7957, 0.223], ["H", "2i", 0.0644, 0.1421, 0.058], ["H", "2i", 0.1048, 0.8828, 0.5581], ["H", "2i", 0.1795, 0.1594, 0.6247], ["H", "2i", 0.16, 0.6465, 0.0599], ["H", "2i", 0.1707, 0.4724, 0.5271], ["H", "2i", 0.2209, 0.9145, 0.0034], ["H", "2i", 0.2344, 0.6068, 0.8593], ["H", "2i", 0.2241, 0.4517, 0.2249], ["H", "2i", 0.308, 0.9248, 0.8116], ["H", "2i", 0.3023, 0.8881, 0.3186], ["H", "2i", 0.3697, 0.3705, 0.821], ["H", "2i", 0.4303, 0.1715, 0.9843], ["H", "2i", 0.4679, 0.2139, 0.6893], ["H", "2i", 0.4553, 0.564, 0.622], ["O", "2i", 0.4459, 0.067, 0.1995]], "relaxed_in": "r²SCAN+rVV10", "starting_structure": "a measured one from the Crystallography Open Database"}, "ground_state": {"method": "r²SCAN+rVV10", "program": "dft", "energy_above_hull_meV_per_atom": 176, "magnetic_order": "none"}, "notes_on_the_results": {"notes": ["Without the coupling, neither edge is a threefold level that lies clear of the other bands, so no split-off energy is given.", "The remaining notes are on the crystal's structure and ground state.", "Its volume ends 8% smaller and its cell's b ends 7% shorter than in the measured structure from which it began. The calculation leaves out thermal and zero-point expansion."]}, "run_times": {"this_property": ["r²SCAN single point, 2 runs (80 atoms): 16 s (18 k-points) and 22 s (60 k-points) on 16 vCPUs.", "r²SCAN single point with band energies, 2 runs (80 atoms, 18 k-points): 38 s (bands at 77 k-points) and 39 s (bands at 61 k-points) on 16 vCPUs (AMD EPYC).", "r²SCAN+SOC single point with band energies (80 atoms, 18 k-points, with a search for the band edges over many further k-points): 29 s on 16 vCPUs (AMD EPYC).", "Together these used 38 vCPU-minutes."]}}